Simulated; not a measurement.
{"formula": "FeTiO4", "space_group": "I-4m2", "property": "band gap", "method": {"name": "HSE06, without phonons or spin–orbit coupling", "program": "dft", "known_error": "In our tests HSE06 and r²SCAN disagreed on which magnets are half-metals, as on Co₂MnSi and Co₂FeSi, and we have no test of one spin's gap against measurement."}, "notes": ["HSE06 exaggerates a metal's splitting of the spins, and can make a half-metal of one that really has no such gap, or no moments.", "The calculation keeps the crystal's symmetry, so it could miss a gap that needs orbitals or charges to order, or atoms to pair.", "The remaining notes are on the crystal's structure and ground state.", "r²SCAN+U can choose the wrong magnetic order, or give one to a crystal that really has none."], "caution": "The crystal's structure or ground state is in some doubt; see the notes after the results.", "structure": {"cell": {"a": 3.788, "c": 9.371}, "sites": [["Fe", "2a", 0, 0, 0], ["Ti", "2c", 0, 0.5, 0.25], ["O", "4e", 0, 0, 0.2049], ["O", "4f", 0, 0.5, 0.0392]], "relaxed_in": "r²SCAN+U (U = 2.5 eV on Fe and 1.4 eV on Ti)", "starting_structure": "a calculated one from the Alexandria database"}, "values": {"band_gap_eV": 0.0, "gap_of_one_spin_eV": 2.46, "sizes_of_the_largest_moments_within_atomic_spheres_μB": {"Fe": 3.76}}, "ground_state": {"method": "r²SCAN+U", "program": "dft", "energy_above_hull_meV_per_atom": 131, "band_gap_eV": 0.0, "magnetic_order": "ferromagnetic", "kind_of_order_is_decided_in_this_method": false}, "notes_on_the_results": {"notes": ["It is a half-metal in HSE06: the minority spin has a gap of 2.46 eV, with the Fermi level about 1.2 eV above the gap's lower edge.", "In r²SCAN+U it is a half-metal too.", "The remaining notes are on the crystal's structure and ground state.", "The magnetic order is undecided, since the lowest states are too close to rank with confidence.", "A distortion to a lower symmetry shifts atoms by up to 0.06 Å, which is averaged out in the structure that is given.", "The crystal comes out as a metal with its U, which suits insulators: a U favours moments, and an order of charges or orbitals that would open a gap can be missed."]}, "run_times": {"this_property": ["HSE06 single point with band energies, 2 runs (12 atoms, 144 k-points, bands at 5 k-points, spin-polarised): 72 s each on 16 vCPUs (AMD EPYC).", "PBEsol+U single point, 6 runs (12 atoms, 25 k-points, spin-polarised): 6 to 11 s each on 4 vCPUs (AMD EPYC), summing to 51 s.", "PBEsol+U search for the lowest filling of the orbitals (12 atoms, 25 k-points, spin-polarised, light settings): 11 s on 4 vCPUs (AMD EPYC).", "Together these used 43 vCPU-minutes."]}}